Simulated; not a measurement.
{"formula": "PdGaF5", "space_group": "Immm", "property": "effective masses", "method": {"name": "r²SCAN without spin–orbit coupling or phonons, as the bare bands' conductivity masses, averaged over each edge's carriers at 300 K", "program": "The DFT code and BoltzTraP2 26.3.1"}, "notes": ["A carrier's mass is the harmonic mean over directions.", "The distance to the next band is the least at one k-point, among the states within 0.1 eV of the edge.", "The masses are averaged over magnetic domains.", "The moments are held in their order, which a real crystal may have lost at 300 K. Another order, even of nearly the same energy, can halve or double a heavy mass.", "Values are capped at 50 mₑ. A heavier mass is only rough, and the interpolation's noise can make it far too light.", "The remaining notes are on the crystal's structure and ground state.", "r²SCAN can choose the wrong magnetic order, or give one to a crystal that really has none."], "caution": "Some of these results are doubtful; see the notes after them.", "values": {"electron_mass_mₑ": 7.3, "electron_masses_by_direction_mₑ": {"along a": 2.5, "along b": "over 50", "along c": "over 50"}, "electron_density_of_states_mass_mₑ": 14, "effective_density_of_conduction_states_at_300_K_per_cm3": 1.3e+21, "distance_to_the_next_conduction_band_of_its_spin_eV": 0.41, "hole_mass_mₑ": 2.3, "hole_masses_by_direction_mₑ": {"along c": 1.5, "along a": 3.0, "along b": 3.5}, "hole_density_of_states_mass_mₑ": 2.4, "effective_density_of_valence_states_at_300_K_per_cm3": 9e+19, "distance_to_the_next_valence_band_of_its_spin_eV": 0.38}, "structure": {"cell": {"a": 3.723, "b": 6.388, "c": 7.919}, "sites": [["Pd", "2a", 0, 0, 0], ["Ga", "2c", 0.5, 0.5, 0], ["F", "2d", 0.5, 0, 0.5], ["F", "4h", 0, 0.3008, 0.5], ["F", "4i", 0, 0, 0.2663]], "relaxed_in": "r²SCAN", "starting_structure": "a calculated one from the Alexandria database"}, "ground_state": {"method": "r²SCAN", "program": "dft", "energy_above_hull_meV_per_atom": 54, "magnetic_order": "antiferromagnetic"}, "notes_on_the_results": {"notes": ["Electrons: 2.54 mₑ along a, 90 along b and 140 along c, with a harmonic mean of 7.27. Their density-of-states mass, with all bands and valleys, is 14.2 mₑ. At the edge's own wavevector, the next band of its spin lies 0.54 eV higher. Among the states within 0.1 eV of the edge, that vertical distance falls to about 0.41 eV.", "The gap of these bands, 1.58 eV, is well under HSE06's, 3.39, so their edges may be other states than the real ones, or have other shapes.", "The magnetic cell is twice as large as the crystal's primitive cell. That folds the bands, so the next band can be the same one, brought from another wavevector.", "The remaining notes are on the crystal's structure and ground state.", "Without a U, the gap in r²SCAN of a compound with moments on an open d shell can be several times too narrow."], "on_the_method": {"known_error": "We have no test on magnets or on bands as narrow as its electrons', whose masses depend strongly on the functional, and whose real carriers often hop as small polarons."}}, "run_times": {"this_property": ["r²SCAN single point with band energies, 5 runs (14 atoms, 243 k-points, spin-polarised): from 11 s (bands at 5 k-points) to 24 s (bands at 320 k-points) on 16 vCPUs (AMD EPYC), summing to 88 s.", "BoltzTraP2, band interpolation and Boltzmann transport (14 atoms, 6 bands, 354 irreducible k-points): 6 s on 4 vCPUs (AMD EPYC).", "Together these used 24 vCPU-minutes."]}}